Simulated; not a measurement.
{"formula": "RbAgHfTe3", "space_group": "P2_1/m", "property": "electronic permittivity and Born charges", "method": {"name": "HSE06 perturbation theory, with the ions held, on the structure from r²SCAN+rVV10", "program": "dft", "known_error": "In our tests of HSE06 on 19 crystals without moments, the electronic permittivity was typically 2% from the measured one, and at worst 35% too low."}, "notes": ["The structure's stability wasn't tested in HSE06.", "The values leave out spin–orbit coupling.", "The remaining notes are on the crystal's structure and ground state.", "r²SCAN+rVV10 puts Cu's and Ag's filled d levels too high, so such a compound's gap is typically 0.6 to 1.1 eV too narrow, and can close.", "With spin–orbit coupling a gap in r²SCAN+rVV10 is usually too narrow, so it needn't be nearer the real one than the gap without."], "caution": "Some of these results are doubtful; see the notes after them.", "values": {"electronic_permittivity": null, "refractive_index": null, "principal_refractive_indices": null, "birefringence": null, "reflectance_below_the_gap": null, "electronic_polarisability_Å3_per_formula_unit": null, "electronic_permittivity_tensor": null, "born_charges_e": null}, "structure": {"cell": {"a": 8.935, "b": 4.213, "c": 10.881, "beta": 111.42}, "sites": [["Rb", "2e", 0.2425, 0.25, 0.2095], ["Ag", "2e", 0.4283, 0.25, 0.9002], ["Hf", "2e", 0.8052, 0.25, 0.3348], ["Te", "2e", 0.4047, 0.25, 0.6381], ["Te", "2e", 0.7666, 0.25, 0.0657], ["Te", "2e", 0.9522, 0.25, 0.6263]], "relaxed_in": "r²SCAN+rVV10", "starting_structure": "a measured one from the Crystallography Open Database"}, "ground_state": {"method": "r²SCAN+rVV10", "program": "dft", "energy_above_hull_meV_per_atom": 0, "magnetic_order": "none"}, "notes_on_the_results": {"notes": ["The numbers that follow are only as calculated, and are too unsure to count as results. The response to a field didn't converge with the k-points of our usual mesh, and no finer one was run.", "Electronic permittivity ε∞, with the ions held: 8.77 along b, and from 5.16 to 8.16 in the plane of a and c, with a mean of 7.36. Well below the gap and above the vibrations, the mean gives a refractive index of 2.714, and the birefringence is 0.689.", "Born charges in e, as means over directions: Rb +1.43 (principal values +1.06, +1.27 and +1.96), Ag +0.55 (principal values +0.20, +0.63 and +0.82), Hf +4.45 (principal values +1.69, +4.71 and +6.95), Te1 −2.18 (principal values −3.75, −1.76 and −1.04), Te2 −1.91 (principal values −3.25, −1.38 and −1.11), Te3 −2.33 (principal values −3.51, −2.22 and −1.26).", "Where the gap without exact exchange is narrow or closed, as it is here, HSE06's electronic permittivity can be far off."]}, "run_times": {"this_property": ["HSE06 single point (12 atoms, 30 k-points): 31 s on 16 vCPUs (Intel Xeon).", "HSE06 DFPT permittivity and Born charges with their ground state (12 atoms, 30 k-points): 16 min on 32 vCPUs (Intel Xeon).", "Together these used 8.9 vCPU-hours."]}}